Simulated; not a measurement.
{"step": "Co(EtCp)2* → Co(EtCp)* + (EtCp)*", "covered_by": "H*, 12 in the cell, or 8.1 a nm²", "abbreviations": {"EtCp": "ethylcyclopentadienyl, C7H9"}, "face": "CoSi₂(111)", "about": "Part of a network of reactions for the thermal atomic layer deposition of CoSi2 on itself. The slab was cut from the crystal at rev-vdW-DF2's lattice (a = 5.349 Å), and is 10.7 Å thick, with its lowest 50% of atoms held and Si outermost. In rev-vdW-DF2 it had the lowest surface energy of 18 endings of 9 low-index faces that aren't polar, each in its smallest cell, at chemical potentials midway between those of the film's equilibria with its two neighbouring solids. In rev-vdW-DF2's tests of this slab with Cl, CO and an adatom, a finer k-mesh than the energies' moved an energy of adsorption by up to 0.02 eV (1.6%), a wider cell (where the site was the same) by 0.01 eV (1.2%), and more held layers by 0.09 eV (7.5%), where the percentages are of those energies' mean size.", "method": "Plane-wave PAW DFT in our DFT code. rev-vdW-DF2 made the structures and vibrations, from starts that learned potentials proposed, and r²SCAN+rVV10, optB88-vdW and RPBE are single points on those structures. optB88-vdW is close kin to rev-vdW-DF2, so their agreement shows little. RPBE has no dispersion, so it binds large fragments too weakly, to the slab and to each other. A star marks what is adsorbed. Energies are electronic, with no zero-point energy unless they say so. PET-MAD ran with D3 dispersion. The slab is Co48Si96, with its lowest 72 atoms held, in a cell of 1.49 nm² by 30 Å, with a dipole correction. Its k-mesh is 2×2 shifted for structures and 3×3 shifted for energies, which are extrapolated from a Gaussian smearing of 0.2 eV. Each energy had a search for lower electronic states. rev-vdW-DF2's also tested for a magnet, and the other methods have spin only where it found one. In a bond or a structure the slab's atoms are marked (s) and the layer's (l), and z is from the slab's highest atom under the layer alone. Atoms count as bonded within 1.22 times the sum of their covalent radii plus 0.1 Å, and hollows of different stacking aren't told apart. Wavenumbers are with the slab held still, so by the reduced mass the stretch of a bond to one of its atoms is too low, by up to about half where that atom is much the lighter. The layer is held still too, so the stretch of a heavy atom's bond to one of its light atoms can be several times too low. The layer's copies are spectators, and whatever the equation names is added to them. Every structure has that same count, which stay whole on the slab but are arranged anew, and its energy is taken against the layer alone, as its own search arranged it, which needn't be the lowest way. What is added can squeeze the spectators into the rest of a small cell, which can cost more than on a wide face at this coverage. Only a metal atom that is added, bare or in a complex, may bond to spectators, and not if one of its ligands is their like. Any other bond to one counts as another species, and so as another step. Whether such a layer would form, or last at a process's temperature, isn't tested here. Each reactant and product is at its lowest found, in a cell of its own with the whole layer. But Co(EtCp)2* was sought by landing the free molecule, so a lower form may lie behind a barrier. A path may pass through such a form, and the values still count from the given one.", "the_layer_alone_in_rev-vdW-DF2": {"copies_by_their_bonds": {"H to 1 Co and 1 Si": 12}}, "search": "The learned potential PET-MAD began 32 scans, tried tops in 64 further arrangements of the spectators, and refined the lowest. DFT tried 2 of its lowest paths, and a lower one may exist. Moves between sites, of the spectators too, are taken to be faster than the step.", "known_errors": ["Against 15 barriers of small molecules on Ru, Rh, Ir and NiAl, derived from measurements (three are those of functionals that match molecular beams, one of them RPBE), the mean absolute error was 0.41 eV (46% of the mean size) in rev-vdW-DF2, 0.50 (55%) in r²SCAN+rVV10, 0.35 (39%) in optB88-vdW and 0.16 (18%) in RPBE. On average rev-vdW-DF2 put the 7 from the gas 0.56 eV (77%) too low, the 5 splittings on the surface 0.29 eV (31%) too low and the 3 recombinations 0.28 eV (22%) too high. In rev-vdW-DF2, 29 differences between them of over 0.2 eV (0.87 on average) were 58% off, and 86% had the right sign. So rev-vdW-DF2 missed our pass mark (0.2 eV and 25%, with differences under 50% off and 85% right in sign). RPBE met it. Trends between faces are barely tested. No measured case had a halogen, a precursor or a large ligand, or was on Mo or a silicide.", "In all 26 whole reactions that were checked against tabulated enthalpies (of metal halides, carbonyls and RuO₄), all four methods put the way from the gaseous precursor to the film too far uphill, by a mean 1.6 to 1.9 eV a molecule (47% to 57% of the mean size). Their spread doesn't show this error, and how it's shared among the steps is unknown.", "That check is of clean faces. Among spectators only two values were checked, water's binding among O on Ru and CO's barrier to burning among O on Rh (with 0.44 of a layer, against the measured 0.5), and the mean absolute error was 0.18 eV (20% of the mean size) in rev-vdW-DF2, 0.33 (37%) in r²SCAN+rVV10, 0.18 (21%) in optB88-vdW and 0.27 (30%) in RPBE. These are too few for a pass.", "A lower arrangement may exist. A fragment that is no step's reactant has seldom had such a start.", "Of 161 random states and tops on covered faces, a search twice as long from another seed found one lower by over 0.1 eV for 29 (18%), by 1.12 eV at most, and only a higher one for 25. It found one for 1 of the 2 that had none.", "In 14 random cases with no spin in the narrower cells, VASP's r²SCAN+rVV10 gave the saddles' heights over their two ends within 0.008 eV of this program's on average (1.0% of their mean size), and 0.04 eV at worst."], "outcome": "The top is a saddle that was converged on DFT's forces, with a negative curvature along its mode. DFT relaxations from its two sides gave the structures before and after it. Those could stop at 0.05 eV/Å, so either may be a shelf and no true minimum. The saddle's mode hardly changes the reacting Co–C distance, so it's mainly another motion, such as a turn, a slide or an approach to the slab.", "top_above_the_reactants_eV": {"covered": {"rev-vdW-DF2": 1.57, "r²SCAN+rVV10": 1.3, "optB88-vdW": 1.46, "RPBE": 1.63, "range": "0.33 eV, 22% of their mean size (0.27 eV without RPBE)"}, "clean": {"rev-vdW-DF2": 2.12, "r²SCAN+rVV10": 2.06, "optB88-vdW": 2.04, "RPBE": 2.23}}, "top_above_the_free_molecule_eV": {"covered": {"rev-vdW-DF2": 0.1, "r²SCAN+rVV10": -0.07, "optB88-vdW": -0.15, "RPBE": 1.64, "range": "1.79 eV, 365% of their mean size (0.25 eV without RPBE)", "signs": "differ"}, "clean": {"rev-vdW-DF2": 0.28, "r²SCAN+rVV10": 0.1, "optB88-vdW": 0.09, "RPBE": 1.66}}, "rise_of_the_top_from_the_clean_face_eV": {"rev-vdW-DF2": -0.17, "r²SCAN+rVV10": -0.17, "optB88-vdW": -0.24, "RPBE": -0.02, "range": "0.22 eV, 147% of their mean size (0.07 eV without RPBE)", "signs": "too near zero to tell"}, "rates": {"about": "By transition-state theory, at kT/h over the highest in free energy of the top and the two sides, with no tunnelling, diffusion or count of equivalent paths. Where two fragments meet, a constant is per site, and is to be multiplied by both coverages. The adsorbate's atoms vibrate harmonically on a rigid slab, with imaginary modes and those under 50 cm⁻¹ raised to that, which understates the entropy of what is loosely bound. They leave out the layer's own vibrations and the entropy of its arrangements. The products apart have no energy here, so no rise to them is counted.", "°C": [200, 300, 400], "forward": {"rev-vdW-DF2_zero_point_change_to_the_top_eV": -0.12, "rev-vdW-DF2_prefactor_over_the_top_at_300_°C_per_s": "5.0e+13", "log10_rate_constant_per_s": {"rev-vdW-DF2": [-1.9, 0.9, 2.9], "r²SCAN+rVV10": [1.0, 3.3, 4.9], "optB88-vdW": [-0.7, 1.9, 3.7], "RPBE": [-2.5, 0.4, 2.4], "range": [3.5, 2.9, 2.5], "range_without_RPBE": [2.9, 2.4, 2.0]}}, "from_the_gas": {"about": "Of an ideal gas that is trapped at every collision, and then either leaves or takes this step, on 15 sites a nm². It assumes a free way to where the path begins, which may be a ready hole in the layer, so the real chance may be orders of magnitude lower.", "collisions_per_site_and_s_at_10_Pa": [5200.0, 4700.0, 4300.0], "log10_chance_per_collision_if_the_way_in_is_free": {"rev-vdW-DF2": [-7.1, -6.8, -6.6], "r²SCAN+rVV10": [-5.2, -5.2, -5.3], "optB88-vdW": [-4.4, -4.6, -4.7], "RPBE": [-23.4, -20.3, -18.1], "range": [19.0, 15.7, 13.4], "range_without_RPBE": [2.7, 2.2, 1.9]}}}, "in_rev-vdW-DF2": {"apart": {"Co(EtCp)2*": "C to 1 Si"}, "along_the_path": {"before": {"eV_against_the_top_on_the_structures_mesh": -1.5, "parting_Co1–C32_Å": 2.02, "bonded": "C to 1 Si"}, "top": {"eV_against_the_top_on_the_structures_mesh": 0.0, "parting_Co1–C32_Å": 2.06, "bonded": "C to 1 Si"}, "after": {"eV_against_the_top_on_the_structures_mesh": -1.74, "parting_Co1–C32_Å": 3.74, "bonded": "Co to 1 Co and 2 Si; C to 1 Si; Co to a spectator's H"}}, "at_the_top": {"bonds_to_the_slab_Å": {"C30–Si(s)": [1.98]}, "own_bonds_Å": {"C2–C6": 1.53, "Co1–C9": 2.08, "C6–C9": 1.5, "Co1–C10": 2.09, "C9–C10": 1.43, "Co1–C12": 2.08, "C10–C12": 1.44, "Co1–C14": 2.08, "C12–C14": 1.43, "Co1–C16": 2.05, "C9–C16": 1.44, "C14–C16": 1.43, "C18–C22": 1.53, "C22–C25": 1.49, "C25–C26": 1.44, "C26–C28": 1.37, "Co1–C30": 2.18, "C28–C30": 1.48, "Co1–H31": 1.76, "C30–H31": 1.17, "Co1–C32": 2.06, "C25–C32": 1.41, "C30–C32": 1.5}, "bader_charge_e": -0.41, "bader_charges_e": {"Co1": 0.62, "C2": 0.03, "C6": 0.07, "C9": -0.09, "C10": -0.13, "C12": -0.12, "C14": -0.11, "C16": -0.13, "C18": 0.03, "C22": 0.06, "C25": -0.02, "C26": -0.04, "C28": -0.04, "C30": -0.59, "C32": -0.19}, "work_function_eV": {"the_layer_alone": 4.3, "with_it": 3.91}, "moment_of_the_cell_μB": 1.69, "wavenumbers_cm-1": "58i 31 46 50 58 62 66 73 73 105 114 127 157 173 228 233 260 265 304 309 327 353 405 418 430 559 562 578 603 618 655 688 728 757 761 772 781 801 809 817 849 857 878 885 902 935 964 984 1002 1024 1034 1040 1041 1043 1050 1054 1085 1174 1186 1204 1208 1238 1242 1273 1292 1315 1327 1345 1349 1358 1366 1377 1402 1419 1419 1437 1445 1449 1453 1456 1494 2299 2894 2894 2916 2926 2936 2938 2996 2999 3004 3015 3065 3098 3109 3122 3123 3127 3142", "to_the_nearest_spectators_Å": ["H33–H(l) 2.17", "H8–H(l) 2.49", "H31–H(l) 2.52"], "structure_Å": "Co1 0.00 0.00 3.48; C2 -3.40 -1.61 3.81; H3 -3.31 -0.64 3.30; H4 -4.26 -2.14 3.38; H5 -3.63 -1.41 4.87; C6 -2.12 -2.43 3.66; H7 -2.24 -3.39 4.20; H8 -1.97 -2.70 2.60; C9 -0.88 -1.76 4.16; C10 0.45 -2.03 3.72; H11 0.73 -2.74 2.94; C12 1.36 -1.21 4.48; H13 2.44 -1.17 4.34; C14 0.61 -0.45 5.41; H15 1.00 0.27 6.12; C16 -0.78 -0.77 5.21; H17 -1.61 -0.33 5.75; C18 -3.27 2.74 3.99; H19 -3.56 2.65 2.93; H20 -3.17 1.73 4.40; H21 -4.09 3.25 4.51; C22 -1.96 3.52 4.14; H23 -2.08 4.54 3.71; H24 -1.74 3.69 5.21; C25 -0.77 2.89 3.50; C26 0.57 3.41 3.56; H27 0.86 4.29 4.14; C28 1.40 2.64 2.79; H29 2.48 2.76 2.68; C30 0.62 1.58 2.12; H31 1.10 0.52 2.20; C32 -0.76 1.74 2.69; H33 -1.67 1.36 2.20; Si(s) 0.62 1.63 0.14; H(l) -3.36 0.91 0.92; H(l) -3.35 -1.50 0.91; H(l) 3.20 0.99 0.90"}}, "notes": ["Co(EtCp)2* is bound differently on the clean face (no bond to the slab), so the two faces' values are of unlike states.", "On the clean face, the saddle's mode hardly changes the reacting Co–C distance, so it's mainly another motion, such as a turn, a slide or an approach to the slab."], "doubts": ["The barrier to getting through the layer from the gas has no estimate here, and may be what limits this step.", "Some of these results are doubtful; see the notes after them."], "notes_on_the_results": {"doubts": ["Co(EtCp)2* on the clean face has no bond to the surface, but a Bader charge of +0.62 e in rev-vdW-DF2. The energy of such a transfer of charge depends on the cell's area, and these functionals tend to overstate it."]}, "run_times": ["a search for a fragment's layers with the learned potential PET-MAD (179 atoms): 4,039 s on 16 vCPUs (Intel Xeon).", "anneals by molecular dynamics, and relaxations with a learned potential, and not DFT (156 atoms): 36 s on one shared H100.", "relaxations with a learned potential, and not DFT (156 atoms): 1 s on one shared H100.", "rev-vdW-DF2 relaxation of a slab in our DFT code, 4 runs (156 atoms): 91 to 229 s each on 16 vCPUs (AMD EPYC, Intel Xeon).", "rev-vdW-DF2 single point on a slab in our DFT code, with a search for lower electronic states, 3 runs (156 atoms): 85 to 749 s each on 16 vCPUs (AMD EPYC, Intel Xeon).", "a search for a fragment's poses with the learned potential PET-MAD (177 atoms): 1,733 s on 16 vCPUs (AMD EPYC).", "a search for a step's saddles with the learned potential PET-MAD, 2 runs (177 to 189 atoms): 5,337 to 6,371 s each on 16 vCPUs (AMD EPYC).", "a search for a fragment's poses among spectators with the learned potential PET-MAD (189 atoms): 1,059 s on 16 vCPUs (Intel Xeon).", "rev-vdW-DF2 search for a saddle and its ends in our DFT code, with the learned potential PET-MAD choosing the steps (189 atoms): 5,414 s on 16 vCPUs (AMD EPYC).", "r²SCAN+rVV10 single point on a slab in our DFT code, with a search for lower electronic states (156 atoms): 879 s on 16 vCPUs (Intel Xeon).", "optB88-vdW single point on a slab in our DFT code, with a search for lower electronic states (156 atoms): 81 s on 16 vCPUs (AMD EPYC).", "RPBE single point on a slab in our DFT code, with a search for lower electronic states (156 atoms): 118 s on 16 vCPUs (Intel Xeon).", "rev-vdW-DF2 single point on a slab in our DFT code, with a search for lower electronic states (189 atoms): 642 s on 32 vCPUs (Intel Xeon).", "r²SCAN+rVV10 single point on a slab in our DFT code, with a search for lower electronic states (189 atoms): 1,134 s on 32 vCPUs (Intel Xeon).", "optB88-vdW single point on a slab in our DFT code, with a search for lower electronic states (189 atoms): 395 s on 32 vCPUs (AMD EPYC).", "RPBE single point on a slab in our DFT code, with a search for lower electronic states (189 atoms): 442 s on 32 vCPUs (Intel Xeon).", "rev-vdW-DF2 force constants of an adsorbate by finite differences in our DFT code, 6 runs (189 atoms): 1,439 to 4,954 s each on 16 vCPUs (AMD EPYC, Intel Xeon)."]}